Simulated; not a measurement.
{"formula": "Y3BiS6", "space_group": "P2_1/m", "property": "band gap under pressure", "method": {"name": "r²SCAN, from cells of slightly less and more volume with the shape and atoms relaxed, at 0 K", "program": "dft", "known_error": "In our tests of r²SCAN on nine mostly stiff crystals without moments, the gap's dE/d ln V was on average 1.0 eV from the measured one and its dE/dP 7 meV per GPa, though a soft crystal's error per GPa can be many times that."}, "notes": ["The slopes leave out spin–orbit coupling, which can change them.", "The remaining notes are on the crystal's structure and ground state.", "Without spin–orbit coupling, the gap in r²SCAN of a compound of Pb, Bi or Po can be far wider than the real one, as it is in PbTe and Bi₂Te₃.", "With spin–orbit coupling a gap in r²SCAN is usually too narrow, so it needn't be nearer the real one than the gap without."], "caution": "Some of these results are doubtful; see the notes after them.", "structure": {"cell": {"a": 11.159, "b": 4.013, "c": 11.349, "beta": 108.99}, "sites": [["Y", "2e", 0.0684, 0.25, 0.1665], ["Y", "2e", 0.3387, 0.25, 0.9179], ["Y", "2e", 0.8288, 0.25, 0.5026], ["Bi", "2e", 0.472, 0.25, 0.3146], ["S", "2e", 0.0188, 0.25, 0.3855], ["S", "2e", 0.1027, 0.25, 0.9366], ["S", "2e", 0.3868, 0.25, 0.5341], ["S", "2e", 0.581, 0.25, 0.9098], ["S", "2e", 0.6949, 0.25, 0.2535], ["S", "2e", 0.7668, 0.25, 0.7218]], "relaxed_in": "r²SCAN", "starting_structure": "a calculated one from the Alexandria database"}, "values": {"gap_slope_with_pressure_meV_per_GPa": null, "gap_slope_with_log_volume_eV": null, "least_direct_gap_slope_with_log_volume_eV": null, "hydrostatic_bulk_modulus_GPa": 62.6}, "ground_state": {"method": "r²SCAN", "program": "dft", "energy_above_hull_meV_per_atom": 24, "band_gap_eV": 2.2, "band_gap_with_spin_orbit_eV": 1.63, "magnetic_order": "none"}, "notes_on_the_results": {"notes": ["With 2% less and more volume (steps of 0.02 in ln V), and the shape and atoms relaxed, the pressure changes by +1.34 and −1.16 GPa, which is a bulk modulus of 62.6 GPa. Each 1% of volume changes a by 0.42%, b by 0.37% and c by 0.22%, and the angles too.", "The r²SCAN gap changes by +55 meV when squeezed and by −72 meV when stretched. Those make no single slope. The squeezed side alone gives a dE/d ln V of −2.74 eV and the stretched side −3.61, and neither counts as a result.", "The least direct gap changes by +55 meV when squeezed and by −72 meV when stretched. Those make no single slope. The squeezed side alone gives a dE/d ln V of −2.76 eV and the stretched side −3.62, and neither counts as a result.", "Its elastic constants didn't settle whether the structure is mechanically stable, and these results are for it with its symmetry kept."]}, "run_times": {"this_property": ["r²SCAN relaxation in a fixed cell, 7 runs (20 atoms, 84 k-points): from 23 s (4 steps) to 32 s (6 steps) on 16 vCPUs (AMD EPYC), summing to 3.1 min.", "r²SCAN single point with band energies, 3 runs (20 atoms, bands at 36 k-points): from 10 s (24 k-points) to 12 s (20 k-points) on 16 vCPUs (AMD EPYC), summing to 34 s.", "Together these used 59 vCPU-minutes."]}}